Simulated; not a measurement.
{"film": "amorphous In–Zn oxide (In:Zn = 2:1)", "defect": "two added H, from a split H₂", "method": "Plane-wave PAW DFT in VASP 6.6.1, with the potentials In_d, Ga_d_GW, Zn, O and H, at 450 eV, in a periodic amorphous cell of about 72 metal atoms, made self-consistent at the one k-point (¼, ¼, ¼). Each run begins with a rough one in PBEsol, which in a charged cell gives a BRMIX warning, as it starts from neutral atoms. Every run is a single point at a structure that r²SCAN relaxed in our DFT code, in a cell that a learned potential had quenched. A defect's structure is a minimum from a search about one site. It needn't be the lowest there, nor its charge the stable one. The cell has one defect for about 100 O, and a uniform background cancels any charge. Its O are matched to the perfect film's by the least movement, which also names any vacant site, and a distance from the defect is from the nearest of that site and its H. r²SCAN and LAK are meta-GGAs, and HSE06 is a screened hybrid. A shift is a core electron's binding energy, as XPS sees it, less its element's mean in the perfect cell. An initial-state shift has no hole, and is that of the depth of r²SCAN's 1s level, for the metals too. A shift with the hole comes from the cost in total energy of taking an electron from one atom's O 1s, In 3d, Ga 2p or Zn 2p shell and out of the cell, while the valence electrons relax, without spin, and the atoms and the other core electrons are held. That cost less the 1s level's depth is set against its mean over eight O, or two atoms of that metal, drawn at random from the perfect cell, and the difference is added to the initial-state shift. A defect's cell is aligned with the perfect one on the levels of the half of the atoms that lie furthest from the defect. The atoms described are any hydroxyl's O, the nearest metal to any H on metal and, where electrons are trapped, the nearby metal or pair of metals whose spheres gain most s electrons in r²SCAN. Beside an H, those must also match the metals that hold the electrons in our DFT code. If that leaves no O or no metal, the most changed one is added, which is that within 4 Å whose 1s level the defect moves most, up or down. In, Ga and Zn count as bonded to O within 2.65, 2.35 and 2.5 Å, and to H within 2.45, 2.2 and 2.25, and H to O within 1.3.", "film's_making": "The film is modelled by 8 cubic, periodic and stoichiometric cells of 168 atoms, with no surface and no hydrogen of their own. A learned potential cooled each from a melt, at 30 K/ps from 1,900 to 700 K, at no pressure. Most compositions were cooled more slowly, but those like this one then tend to crystallise. r²SCAN relaxed the cells to zero pressure, though a cube keeps a shear stress of about 1 GPa, and aged them: it put a vacancy (neutral, and +2) or a proton at each O, or a hydride beside each metal atom, relaxed, undid that and relaxed again, and kept any form that was over 0.04 eV lower with no O–O or metal–metal bond. A wider search can still find lower ones. A sputtered or ALD film isn't made so, and its structure may differ.", "known_errors": "An initial-state shift can have the wrong sign beside a defect: in our first 450 or so defects, r²SCAN's hole added 0.4 to 1.0 eV at a hydroxyl, and took 0.3 to 1.0 eV from a metal with trapped electrons, 0.2 ± 0.1 from a hydride's metal and 0.1 ± 0.2 from an O beside a vacancy. Beside a charged defect that was alone, with no free carriers, the shifts would be roughly 0.2 eV higher for each positive charge and lower for each negative one, which can be 100% of them, and that isn't added. The few drawn atoms leave the zero of the shifts with a hole unsure by about 0.04 eV, or 8% of a shift of 0.5 eV. In five defects' cells, a cutoff of 600 eV or four k-points moved r²SCAN's shifts by at most 0.01 eV, or 2% of their mean size. Between gases, such shifts were within about 5% of those of PySCF with all electrons, though each metal had only two or three gases. No larger cell was tried, and no second code has repeated a film.", "lab_check": "Against hydroxyls' measured O 1s shifts in eight crystalline hydroxides and oxyhydroxides, r²SCAN's were 14% (0.16 eV) off on average, mostly too small, which passes our bar of 25%. LAK's and HSE06's were 12% off. In amorphous InGaZnO₄, ZnGa₂O₄ and ZnAl₂O₄, seven separations of O 1s from a metal's line, less the same in that metal's own oxide, were 92% (0.23 eV) off in r²SCAN, which misses that bar, though the sources themselves scatter by 0.1 to 0.3 eV. The shifts of metal–metal bonds in GaSe and InSe had the right sign and were 33% too small, but are too few for a test. No shift at a vacancy or a hydride was checked.", "series": "XPS shifts: split H₂ molecules in amorphous In–Zn oxide (In:Zn = 2:1)", "cell": {"name": "cell 3, site 95", "atoms_with_no_defect": "In48 Zn24 O96", "side_Å": 13.03, "film's_density_g/cm³": 6.48}, "charge": "0", "hydrogen_is": "one H on metal and a hydroxyl", "atoms_within_4_Å_of_the_defect_or_described_below,_by_their_numbers_in_this_cell,_xyz_in_Å": "H 168: 0.00 0.00 0.00; H 169: 2.98 0.90 1.39; O 95: 0.85 0.50 -0.12; Zn 53: 4.28 1.88 1.22; O 99: -1.19 -0.81 0.99; Zn 58: 2.99 -0.40 2.56; In 3: 0.06 0.26 2.57; Zn 48: 0.33 -2.31 1.15; In 9: 0.32 2.42 -0.90; In 42: 2.12 -0.81 -1.41; O 73: 1.13 -2.46 -0.56; O 115: 4.05 3.11 2.82; O 136: -0.83 1.41 -2.34; O 75: 1.17 1.85 3.49; O 82: 3.94 0.30 4.12; In 36: 1.87 3.46 2.40; O 91: 4.30 -0.73 -0.74; O 72: 1.31 -1.33 2.47; O 80: 6.00 0.96 1.43; O 76: 4.31 -1.79 2.15; Zn 71: 5.47 -0.88 0.89; O 144: -1.32 1.79 2.26; O 150: 4.95 2.53 -0.55; O 88: 1.55 3.62 0.35; In 8: -2.61 0.40 -1.92; In 44: -2.93 0.63 1.75; O 159: -3.36 1.27 -0.17; In 31: -2.63 -2.40 0.87; O 109: 1.03 -0.97 -3.44; O 106: 2.80 0.95 -2.36; O 158: -3.35 -1.52 -1.00; In 14: 4.85 0.92 -2.00; In 33: 4.72 2.22 4.70", "atoms": [{"line": "O 1s of atom 95", "is": "a hydroxyl's O", "neighbours_(and_how_many_O_each_metal_has)": "In at 2.14 Å (5 O), In at 2.24 Å (6 O); H at 0.992 Å", "from_the_defect_Å": 0.99, "in_the_perfect_film": "In at 2.06 Å (5 O), In at 2.09 Å (5 O), In at 2.13 Å (6 O)", "moved_from_there_Å": 0.41, "initial-state_shift_in_r²SCAN_eV": 0.57, "of_which_the_change_from_the_perfect_film_eV": 0.83, "shift_with_the_hole_eV": {"r²SCAN": 1.17, "LAK": 1.32, "HSE06": 1.19}}, {"line": "Zn 2p of atom 53", "is": "the nearest metal to an H on metal", "neighbours": "O at 1.96, 2.00 and 2.03 Å; H at 1.64 Å; nearest metal Zn at 2.92 Å", "from_the_defect_Å": 1.64, "in_the_perfect_film": "O at 1.91, 1.93, 1.93 and 2.22 Å; nearest metal Zn at 2.91 Å", "moved_from_there_Å": 0.99, "initial-state_shift_in_r²SCAN_eV": 0.61, "of_which_the_change_from_the_perfect_film_eV": 0.08, "shift_with_the_hole_eV": {"r²SCAN": 0.45, "LAK": 0.43, "HSE06": 0.44}}], "other_atoms_within_4_Å": {"columns": "the atom (and its neighbours), its distance from the defect in Å, its initial-state shift in r²SCAN, and the change in that from the perfect film, in eV", "rows": ["O 99 (In3Zn) 1.74 -0.30 0.00", "Zn 58 (3 O and 1 H, was 4 O) 1.75 -0.01 -0.02", "In 3 (5 O) 2.58 -0.18 0.23", "Zn 48 (4 O) 2.60 -0.05 -0.08", "In 9 (5 O) 2.60 0.15 0.18", "In 42 (6 O) 2.67 0.10 0.29", "O 73 (In2Zn) 2.77 0.09 0.05", "O 115 (In3Zn) 2.84 0.63 -0.13", "O 136 (In2Zn) 2.86 -0.23 -0.05", "O 75 (In3) 2.93 -0.26 0.14", "O 82 (In2Zn2, was In2Zn) 2.96 -0.41 0.00", "In 36 (5 O) 2.97 0.10 0.20", "O 91 (In2Zn2) 2.99 -0.07 0.04", "O 72 (InZn2, was InZn3) 2.99 -0.27 -0.44", "O 80 (Zn4) 3.02 0.17 -0.24", "O 76 (Zn4) 3.10 -0.20 -0.18", "Zn 71 (4 O) 3.10 -0.46 0.01", "O 144 (In3) 3.17 -0.23 -0.05", "O 150 (InZn3, was InZn2) 3.21 0.29 0.23", "O 88 (In3) 3.24 -0.05 0.19", "In 8 (5 O) 3.27 0.20 -0.16", "In 44 (5 O) 3.47 0.02 -0.01", "O 159 (In3, was In3Zn) 3.60 0.15 -0.34", "In 31 (5 O) 3.66 0.32 0.00", "O 109 (In4) 3.72 0.10 0.12", "O 106 (In3) 3.75 -0.07 0.20", "O 158 (In3Zn) 3.81 0.46 -0.03", "In 14 (5 O) 3.87 0.30 0.16", "In 33 (5 O) 3.97 0.38 -0.07"]}, "initial-state_shifts_in_r²SCAN_of_the_cell's_95_O_other_than_a_hydroxyl's": {"mean_change_from_the_perfect_film_of_the_17_within_4_Å_eV": -0.03, "greatest_eV": {"here": 0.81, "at_the_same_sites_in_the_perfect_film": 0.76}, "number_over_+0.8_eV": {"here": 1, "at_the_same_sites_in_the_perfect_film": 0}}, "mean_seconds_for_one_hole_on_16_vCPUs,_with_the_last_two_starting_from_r²SCAN's_orbitals": {"the start in PBEsol": 250, "r²SCAN": 392, "LAK": 493, "HSE06": 2576}, "run_times": ["r²SCAN ground state, with core levels and field gradients, in VASP, 2 runs (168 to 170 atoms): 506 to 779 s each on 16 vCPUs (Intel Xeon).", "single points with a core hole in r²SCAN, then LAK, then HSE06, in VASP, 2 runs (170 atoms): 3,497 to 3,930 s each on 16 vCPUs (AMD EPYC).", "LAK ground state, with core levels and field gradients, in VASP (170 atoms): 488 s on 16 vCPUs (AMD EPYC).", "HSE06 ground state, with core levels and field gradients, in VASP (170 atoms): 2,966 s on 16 vCPUs (AMD EPYC)."]}